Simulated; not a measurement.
{"formula": "Pb2MnO4", "space_group": "P-42_1c", "property": "a calculation that gave no result", "of": "relaxed structure and ground state", "method": {"name": "BEEF-vdW", "program": "VASP 6.6.1", "in_general": "The crystal is relaxed with density functional theory in VASP, a plane-wave PAW code, using BEEF-vdW, a nonlocal van der Waals functional that was trained on molecules, solids and surfaces, with spin. DFT starts from a learned potential's guess (PET-MAD or PET-OMat) where that lies near the starting structure, and from the starting structure too where the guess goes far. A few collinear magnetic orders are tried wherever a moment survives, and the relaxation keeps the starting symmetry unless such an order lowers it. All this is at 0 K, for perfectly ordered crystals, without zero-point energy, spin–orbit coupling or a Hubbard U. VASP gives the energies, forces and stresses, and our own optimiser moves the atoms and the cell, with the stress corrected for the finite cutoff."}, "notes": ["Its times may leave out other runs that it had begun."], "structure": {"relaxed_in": null, "starting_structure": "a measured one from the Crystallography Open Database", "before_relaxation": {"space_group": "P-42_1c", "cell": {"a": 12.773, "c": 5.142}, "sites": [["Pb", "8e", 0.007, 0.3308, 0.2039], ["Pb", "8e", 0.0776, 0.1221, 0.7563], ["Mn", "8e", 0.1959, 0.7719, 0.7633], ["O", "8e", 0.055, 0.772, 0.928], ["O", "8e", 0.082, 0.186, 0.38], ["O", "8e", 0.138, 0.713, 0.445], ["O", "8e", 0.165, 0.251, 0.945]]}}, "notes_on_the_results": {"notes": ["It was stopped before it finished."]}, "run_times": {"this_calculation": ["The learned potential PET-OMat, first guess at the structure, which DFT may not use (56 atoms): 12 s on 4 vCPUs (AMD EPYC).", "VASP, BEEF-vdW single point, 9 runs (56 atoms): from 6.0 min (6 k-points, light settings) to 37 min (24 k-points, spin-polarised) on 32 vCPUs, summing to 2.2 h.", "The learned potential PET-OMat, finite-difference Hessian to precondition DFT's relaxation, 3 runs (56 atoms): 23 to 27 s each on 4 vCPUs (AMD EPYC), summing to 76 s.", "VASP, BEEF-vdW relaxation, 3 runs (56 atoms, spin-polarised): from 43 min (6 k-points, 3 steps) to 1.9 h (6 k-points, 8 steps) on 32 vCPUs, summing to 3.8 h.", "VASP, BEEF-vdW single point with band energies, unfinished (56 atoms, 24 k-points, spin-polarised): 10 h on 32 vCPUs (Intel Xeon).", "Together these used 512 vCPU-hours."]}}